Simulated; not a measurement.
{"formula": "La5P4S", "space_group": "Immm", "property": "phonon-limited electrical resistivity", "method": {"name": "Harmonic phonons and their coupling to the electrons by linear response in r²SCAN, without spin–orbit coupling, and then the Boltzmann equation, whose result our own script scales to the converged plasma energy", "program": "dft", "known_error": "In our tests it gave 0.35 to 1.6 times the measured resistivities of 37 compounds, and typically 0.85 times."}, "notes": ["The mesh of phonons stands for a supercell 13 Å wide. The electrons' smearing of 0.4 eV, with which the phonons were calculated, can hide a weak charge-density wave. For the sums over the Fermi surface, the phonons and their coupling were interpolated onto a much denser mesh.", "The resistivity that is given without an axis is the inverse of the conductivity's mean over directions, the mean free path is a mean too, and the plasma energy a root mean square.", "In our tests on 20 superconductors, λ in r²SCAN was typically 1.5 times the value inferred from experiment."], "caution": "Some of these results are doubtful; see the notes after them.", "values": {"resistivity_300K_microohm_cm": 26, "resistivity_by_axis_300K_microohm_cm": {"a": 26, "b": 24, "c": 30}, "resistivity_rise_300K_percent_per_K": 0.38, "resistivity_77K_microohm_cm": 3.3, "resistivity_of_8nm_wire_along_best_of_three_axes_300K_microohm_cm": 53, "current_weighted_mean_free_path_300K_nm": 14, "drude_lifetime_300K_fs": 21, "electronic_thermal_conductivity_by_wiedemann_franz_300K_W_per_m_K": 28, "plasma_energy_eV": 3.0, "plasma_energy_by_axis_eV": {"a": 3.0, "b": 3.1, "c": 2.7}, "root_mean_square_fermi_speed_1e6_m_per_s": 0.65, "states_of_both_spins_at_fermi_level_per_eV_per_atom": 0.22, "electron_phonon_coupling_lambda": 0.17, "transport_electron_phonon_coupling": 0.2, "phonon_energy_below_which_half_of_the_transport_coupling_lies_meV": 26, "phonon_energy_below_which_half_of_the_resistivity_at_77K_lies_meV": 15}, "structure": {"cell": {"a": 4.254, "b": 6.009, "c": 21.259}, "sites": [["La", "2a", 0, 0, 0], ["La", "4i", 0, 0, 0.2001], ["La", "4i", 0, 0, 0.3977], ["P", "4j", 0.5, 0, 0.0985], ["P", "4j", 0.5, 0, 0.3013], ["S", "2d", 0.5, 0, 0.5]], "relaxed_in": "r²SCAN+rVV10", "starting_structure": "a calculated one from the Alexandria database"}, "ground_state": {"method": "r²SCAN+rVV10", "program": "dft", "energy_above_hull_meV_per_atom": 4, "magnetic_order": "none"}, "notes_on_the_results": {"notes": ["The values aren't for the structure given, but for the one to which it relaxes again in r²SCAN without dispersion forces, where its volume is 1.1% larger.", "In μΩ cm, the resistivity is 1207 times the transport coupling, λ_tr, over the square of the plasma energy in eV, times 0.94 for how fully 300 K excites the phonons, and times 1.00 for the rest: the current favours the states that scatter least, and the bands change within kT of the Fermi level. The rise with temperature and the value at 77 K are by Ziman's formula, which at 77 K lay 10 to 80% above the full Boltzmann equation in our tests.", "The wire is a square one along b, the best of three directions at right angles, whose walls scatter every electron diffusely. Wires in other directions may differ: in our two tests on cubic metals, they gave up to 7% more in NiAl, and about twice as much in ReO₃.", "The mean free path isn't scaled to the converged plasma energy, and its convergence with the mesh for the Fermi surface wasn't checked. With an eighth of the points on the mesh for the Fermi surface, the resistivity comes out 1% lower, and the wire's differs by 1%. The full mesh's density of states is within 3% of the converged one. The phonons' own mesh wasn't refined. The phonons were calculated directly at none of the wavevectors that would double the primitive cell, so an instability there could be missed."]}, "run_times": {"this_property": ["r²SCAN single point, 2 runs (10 atoms): 6 s (36 k-points) and 26 s (336 k-points) on 4 vCPUs (Intel Xeon).", "r²SCAN relaxation (10 atoms, 200 k-points, 5 steps): 20 s on 16 vCPUs (Intel Xeon).", "r²SCAN DFPT electron–phonon coupling with its ground state, Boltzmann resistivity and Eliashberg equations (10 atoms, 243 k-points, 9-point q-mesh, 4,608-point fine k- and q-mesh): 46 min on 60 vCPUs (Intel Xeon).", "Together these used 46 vCPU-hours."]}}